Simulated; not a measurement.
{"formula": "Li6ZnF8", "space_group": "Fm-3m", "property": "band gap", "method": {"name": "HSE06, without phonons or spin–orbit coupling, but for the values that name the coupling", "program": "dft"}, "values": {"band_gap_eV": 8.68, "gap_type": "direct", "valence_top_at": "Γ", "conduction_bottom_at": "Γ", "least_direct_gap_eV": 8.68, "band_gap_with_spin_orbit_eV": 8.67}, "structure": {"cell": {"a": 8.158}, "sites": [["Li", "24d", 0, 0.25, 0.25], ["Zn", "4a", 0, 0, 0], ["F", "8c", 0.25, 0.25, 0.25], ["F", "24e", 0.2436, 0, 0]], "relaxed_in": "r²SCAN", "starting_structure": "a calculated one from the Alexandria database"}, "ground_state": {"method": "r²SCAN", "program": "dft", "energy_above_hull_meV_per_atom": 40, "band_gap_eV": 6.95, "magnetic_order": "none"}, "notes_on_the_results": {"notes": ["The gap with spin–orbit coupling is HSE06's, less the 0.01 eV that the coupling takes from the gap in r²SCAN on this structure."], "on_the_method": {"known_error": "In our tests on 19 halides to which it gave over 6 eV, HSE06 was 2 eV narrower than the measured gap on average."}}, "run_times": {"this_property": ["HSE06 single point (15 atoms, 4×4×4 k-mesh): 16 s on 16 vCPUs (Intel Xeon).", "r²SCAN+SOC single point with band energies (15 atoms, 4×4×4 k-mesh, with a search for the band edges over many further k-points): 9 s on 16 vCPUs (Intel Xeon).", "Together these used 6.7 vCPU-minutes.", "Of these, the runs added for a study of the band edges with spin–orbit coupling (methods run: r²SCAN+SOC) used 2.4 vCPU-minutes.", "A calculation may also rest on runs that weren't added for it."]}}